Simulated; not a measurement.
{"material": "amorphous SiO₂/largely crystalline HfO₂ with an oxide layer of 75% Li and 25% Y", "family": "dipole layers between amorphous silica and largely crystalline hafnia", "design": {"dopant": "Y", "codopant": "Li", "share": 75}, "added_cations_1e14_per_cm2": {"Li": 5.44, "Y": 1.81}, "method": "Learned potentials made this structure. NEP89 quenched the two films, and PET-MAD relaxed them, and then, with every mass set to 25 u, melted the middle of the stack at 5000 K, held it at 3200 K for 4.5 ps, cooled it to 1400 K in 9 ps and then to 100 K, and relaxed it. r²SCAN at 500 eV (PAW, Γ point, dipole correction) then relaxed it for up to 12 steps, towards 0.12 eV/Å. Atoms tagged 0 stayed where the potentials put them, and those tagged 2 moved as one body. The undoped stacks' and crystalline oxides' values were calculated beforehand in the DFT code, with the same PAW files. A threshold shift is the vacuum step of a blank, which is the same stack with a layer of HfO₂, less this stack's.", "check_against_measurements": "This method missed its check: for six elements, differences between mean shifts were 0.32 V off, where 0.25 was allowed and predicting no change gives 0.44. That supports a large change's direction, and not its size. The other quantities are unchecked. No measured shift was compared for Li. Measured with Y alone, in other stacks: −0.14 V for 0.1 nm of its oxide, and −0.22 V for 0.7 nm (Zheng et al., IEEE Transactions on Electron Devices, 2022).", "limits": "There is no silicon channel, gate metal or fixed charge, and the layer was put at the interface by hand. The potentials have no explicit long-range electrostatics. PET-MAD's energies favour large dipoles more than r²SCAN's do, so it probably exaggerates differences between layers. The slab's free faces can set its gap. The melt's height is fixed by an assumed volume for each oxide, which the added thickness mostly repeats.", "note": "This is one small glass. Its step scatters from glass to glass by 0.6 to 1.2 V, depending on the layer, so only the mean of many is a prediction. A state's shares are as the DFT code divides it among the atoms, and another division would give other shares.", "zero_of_the_shifts": "The blank only adds HfO₂ to HfO₂, which should shift nothing, yet its vacuum step lies 0.26 ± 0.05 V from that of the stack with no layer, for an unknown cause. So the zero of these shifts is unsure by about that much, and those from the blank were mostly more negative than the measured ones.", "threshold_shift_of_all_cells_V": {"mean": -0.751, "standard_error": 0.082, "cells": 127, "mean_from_the_stack_with_no_layer": -0.49}, "r2SCAN": {"vacuum_step_hafnia_less_silica_eV": 0.534, "slab_gap_eV": 3.279, "highest_filled_state_shares": {"O": 0.93, "Si": 0.0, "Hf": 0.02, "Li": 0.02, "Y": 0.02}, "lowest_empty_state_shares": {"O": 0.67, "Si": 0.3, "Hf": 0.0, "Li": 0.03, "Y": 0.0}, "threshold_shift_V": -1.33, "largest_force_left_eV_per_angstrom": 0.102, "dopants": {"Li": {"effective_coordination_number": 3.17, "oxygen_bond_angstrom": 1.986, "share_of_its_oxygens_on_Si": 0.59, "share_of_its_oxygens_on_Hf": 0.47}, "Y": {"effective_coordination_number": 5.5, "oxygen_bond_angstrom": 2.277, "share_of_its_oxygens_on_Si": 0.18, "share_of_its_oxygens_on_Hf": 0.82}}, "Si_O_Si_bridges": 45, "oxygens_on_one_Si": 6, "O_O_bonds": 0}, "structure_from_the_learned_potentials": {"cell_angstrom": [10.5, 10.5, 28.0], "elements": "O Si O O Si O O O Si O O O Si Si O O Si O O Si Si Si O O O O O O O Si Si O O Si O Si Si O Si O O O O O O O Si O O Si O Si O Si O Si O O O Si O O O Si O O Si Si O O O O O O Hf O O Hf O Hf O Hf O O Hf O O O O O O Hf O O Hf Hf O O Hf O Hf O O O O O O Hf Hf Hf O Hf O Hf Hf O Hf O O O O Hf O O O Hf Hf O O Hf O O O Hf O O Hf O O O Hf O O O Li Y O O Li Li Li Li O Li O Y O O", "tags": "11101001111001111000000001101101110011010000100011111010011010010000101122212222121121212211212111112211211111222112112211221221122212111222122111111111111111", "positions_angstrom": [[9.976, 0.742, 12.545], [9.615, 9.702, 12.198], [5.924, 6.096, 9.319], [5.727, 4.44, 7.489], [5.894, 8.435, 11.122], [9.86, 3.636, 6.089], [4.069, 10.345, 7.827], [7.33, 7.947, 10.509], [0.519, 1.826, 13.206], [6.818, 3.782, 9.792], [4.281, 5.294, 13.166], [3.89, 1.062, 5.485], [5.192, 7.603, 6.273], [5.914, 1.139, 11.214], [0.829, 5.018, 10.492], [3.14, 5.855, 9.415], [1.513, 6.194, 9.548], [2.062, 2.992, 5.838], [9.553, 6.292, 6.247], [6.739, 4.906, 8.646], [4.602, 10.347, 6.282], [10.162, 10.208, 6.715], [0.714, 2.523, 8.025], [4.682, 3.587, 5.401], [3.867, 2.398, 7.744], [0.492, 8.737, 12.537], [2.022, 1.465, 12.508], [0.279, 1.008, 5.917], [8.95, 2.317, 9.269], [8.454, 8.645, 9.572], [3.622, 2.554, 6.124], [1.29, 7.612, 10.259], [4.933, 1.954, 12.127], [4.222, 6.886, 13.102], [6.201, 0.14, 6.45], [4.479, 6.776, 9.117], [1.795, 8.384, 11.594], [0.676, 1.402, 10.368], [4.22, 1.172, 8.769], [3.066, 1.511, 9.878], [7.399, 4.626, 5.513], [4.439, 8.884, 5.575], [8.222, 4.952, 7.96], [5.248, 6.187, 5.478], [5.585, 1.221, 9.567], [1.017, 6.368, 7.954], [5.783, 4.693, 5.896], [9.318, 7.638, 8.582], [0.345, 3.375, 12.712], [10.301, 4.67, 11.854], [2.35, 9.811, 11.048], [2.075, 0.878, 11.003], [8.541, 8.971, 13.095], [8.778, 4.847, 6.413], [5.941, 10.012, 11.459], [7.301, 9.563, 6.952], [8.658, 9.953, 6.174], [0.562, 1.56, 14.764], [2.896, 7.501, 12.321], [10.303, 7.266, 7.338], [7.438, 1.748, 11.311], [10.142, 0.188, 8.269], [4.367, 7.405, 7.643], [8.046, 2.967, 10.458], [7.586, 9.566, 8.555], [0.325, 8.695, 6.684], [10.347, 1.604, 9.036], [0.586, 2.57, 6.41], [8.929, 4.079, 11.206], [6.732, 8.081, 6.55], [9.38, 9.516, 10.584], [4.638, 8.044, 10.131], [8.985, 9.382, 20.585], [5.486, 6.659, 20.784], [1.987, 8.133, 22.17], [7.808, 8.761, 17.127], [3.728, 1.737, 22.594], [0.232, 0.297, 21.064], [5.479, 4.13, 20.587], [0.233, 5.546, 21.071], [5.662, 4.667, 16.563], [5.488, 8.132, 22.174], [8.357, 4.708, 16.48], [4.011, 5.494, 19.012], [7.234, 0.295, 21.071], [1.596, 1.709, 17.403], [7.232, 1.735, 22.599], [5.746, 9.515, 15.273], [0.236, 9.428, 22.537], [1.984, 6.658, 20.782], [7.058, 5.6, 18.94], [7.095, 3.171, 15.915], [1.982, 1.409, 20.778], [10.084, 0.075, 18.165], [8.98, 2.882, 22.175], [9.781, 7.578, 14.282], [2.842, 7.196, 16.95], [0.367, 6.487, 15.476], [8.694, 1.6, 18.316], [10.209, 9.173, 15.408], [1.98, 2.881, 22.171], [7.239, 9.428, 22.547], [0.376, 5.321, 18.949], [4.644, 10.091, 17.603], [3.735, 6.989, 22.594], [4.041, 7.325, 14.629], [3.746, 2.855, 18.4], [5.318, 4.096, 18.512], [8.898, 4.719, 18.429], [1.035, 6.568, 17.314], [0.232, 1.734, 22.595], [3.734, 5.546, 21.069], [8.985, 6.659, 20.783], [4.061, 8.612, 16.238], [1.701, 3.443, 18.428], [8.983, 1.412, 20.782], [7.296, 6.716, 16.742], [7.931, 6.958, 14.847], [3.738, 9.431, 22.545], [0.237, 6.986, 22.598], [7.374, 0.205, 18.943], [9.249, 8.73, 18.537], [5.491, 9.379, 20.589], [5.484, 1.408, 20.785], [7.344, 3.136, 18.4], [8.987, 8.132, 22.172], [7.233, 5.544, 21.072], [10.121, 3.002, 18.442], [7.069, 3.644, 14.086], [3.733, 0.295, 21.068], [7.223, 4.177, 22.548], [1.99, 9.38, 20.584], [9.068, 6.742, 17.833], [5.48, 2.883, 22.173], [5.51, 7.429, 17.132], [0.59, 8.235, 18.319], [6.476, 10.39, 16.879], [8.974, 4.131, 20.59], [7.237, 6.985, 22.599], [1.98, 4.13, 20.588], [0.669, 0.185, 16.239], [0.225, 4.177, 22.544], [3.729, 4.18, 22.545], [2.522, 10.062, 15.883], [6.853, 8.609, 13.996], [3.611, 1.504, 16.544], [5.586, 7.626, 12.501], [5.762, 1.782, 16.518], [4.923, 7.178, 18.875], [2.417, 3.238, 9.054], [8.203, 5.118, 14.02], [3.616, 2.15, 13.375], [9.96, 5.92, 12.785], [5.508, 3.693, 13.034], [3.634, 3.015, 14.987], [3.678, 5.069, 15.491], [1.957, 4.646, 16.94], [8.246, 1.373, 16.42]]}, "structure_after_r2SCAN": {"cell_angstrom": [10.5, 10.5, 28.0], "elements": "O Si O O Si O O O Si O O O Si Si O O Si O O Si Si Si O O O O O O O Si Si O O Si O Si Si O Si O O O O O O O Si O O Si O Si O Si O Si O O O Si O O O Si O O Si Si O O O O O O Hf O O Hf O Hf O Hf O O Hf O O O O O O Hf O O Hf Hf O O Hf O Hf O O O O O O Hf Hf Hf O Hf O Hf Hf O Hf O O O O Hf O O O Hf Hf O O Hf O O O Hf O O Hf O O O Hf O O O Li Y O O Li Li Li Li O Li O Y O O", "tags": "11101001111001111000000001101101110011010000100011111010011010010000101122212222121121212211212111112211211111222112112211221221122212111222122111111111111111", "positions_angstrom": [[10.045, 0.694, 12.556], [9.675, 9.658, 12.204], [5.926, 6.098, 9.306], [5.727, 4.44, 7.489], [5.934, 8.417, 11.087], [9.86, 3.636, 6.089], [4.069, 10.345, 7.827], [7.365, 7.916, 10.478], [0.62, 1.751, 13.209], [6.848, 3.796, 9.801], [4.379, 5.252, 13.106], [3.89, 1.062, 5.485], [5.192, 7.603, 6.273], [5.946, 1.114, 11.185], [0.919, 4.871, 10.402], [3.161, 5.835, 9.388], [1.535, 6.136, 9.524], [2.062, 2.992, 5.838], [9.553, 6.292, 6.247], [6.739, 4.906, 8.646], [4.602, 10.347, 6.282], [10.162, 10.208, 6.715], [0.714, 2.523, 8.025], [4.682, 3.587, 5.401], [3.867, 2.398, 7.744], [0.573, 8.712, 12.515], [2.095, 1.371, 12.469], [0.279, 1.008, 5.917], [8.945, 2.311, 9.239], [8.476, 8.654, 9.571], [3.622, 2.554, 6.124], [1.286, 7.508, 10.293], [4.96, 1.908, 12.102], [4.314, 6.838, 13.057], [6.201, 0.14, 6.45], [4.479, 6.776, 9.117], [1.853, 8.332, 11.568], [0.697, 1.403, 10.355], [4.22, 1.172, 8.769], [3.075, 1.495, 9.875], [7.399, 4.626, 5.513], [4.439, 8.884, 5.575], [8.222, 4.952, 7.96], [5.248, 6.187, 5.478], [5.6, 1.222, 9.539], [1.017, 6.368, 7.954], [5.783, 4.693, 5.896], [9.318, 7.638, 8.582], [0.451, 3.295, 12.675], [10.404, 4.577, 11.812], [2.344, 9.745, 10.925], [2.087, 0.815, 10.964], [8.624, 8.896, 13.085], [8.778, 4.847, 6.413], [5.987, 9.99, 11.408], [7.301, 9.563, 6.952], [8.658, 9.953, 6.174], [0.79, 1.482, 14.748], [2.984, 7.492, 12.299], [10.303, 7.266, 7.338], [7.469, 1.717, 11.279], [10.142, 0.188, 8.269], [4.367, 7.405, 7.643], [8.065, 2.954, 10.452], [7.586, 9.566, 8.555], [0.325, 8.695, 6.684], [10.347, 1.604, 9.036], [0.586, 2.57, 6.41], [9.005, 4.02, 11.192], [6.732, 8.081, 6.55], [9.416, 9.508, 10.583], [4.658, 8.057, 10.104], [9.41, 9.227, 20.426], [5.911, 6.504, 20.626], [2.412, 7.979, 22.012], [8.093, 8.623, 17.051], [4.153, 1.583, 22.435], [0.658, 0.142, 20.905], [5.904, 3.975, 20.429], [0.658, 5.391, 20.912], [6.129, 4.613, 16.463], [5.913, 7.978, 22.016], [8.796, 4.542, 16.376], [4.438, 5.303, 18.841], [7.659, 0.14, 20.913], [1.996, 1.616, 17.244], [7.657, 1.58, 22.44], [6.009, 9.491, 15.219], [0.661, 9.274, 22.379], [2.409, 6.504, 20.624], [7.476, 5.519, 18.763], [7.513, 3.08, 15.772], [2.407, 1.255, 20.62], [10.483, 0.019, 18.119], [9.405, 2.727, 22.016], [9.994, 7.53, 14.256], [3.206, 7.07, 16.902], [0.764, 6.492, 15.279], [9.089, 1.525, 18.214], [10.417, 9.145, 15.332], [2.405, 2.726, 22.013], [7.664, 9.274, 22.389], [0.805, 5.233, 18.797], [4.986, 10.022, 17.559], [4.16, 6.834, 22.435], [4.257, 7.294, 14.576], [4.119, 2.734, 18.217], [5.744, 3.878, 18.366], [9.336, 4.622, 18.298], [1.371, 6.487, 17.147], [0.657, 1.58, 22.436], [4.159, 5.391, 20.91], [9.41, 6.505, 20.625], [4.364, 8.554, 16.202], [2.105, 3.358, 18.269], [9.408, 1.257, 20.623], [7.6, 6.544, 16.71], [8.175, 6.817, 14.786], [4.163, 9.277, 22.387], [0.662, 6.832, 22.44], [7.795, 0.071, 18.797], [9.609, 8.643, 18.357], [5.916, 9.225, 20.43], [5.909, 1.253, 20.626], [7.764, 3.052, 18.342], [9.412, 7.978, 22.013], [7.658, 5.39, 20.914], [10.541, 2.904, 18.289], [7.333, 3.565, 13.955], [4.158, 0.141, 20.91], [7.648, 4.023, 22.39], [2.415, 9.226, 20.426], [9.498, 6.646, 17.672], [5.905, 2.728, 22.015], [5.824, 7.309, 16.996], [0.971, 8.277, 17.935], [6.816, 10.309, 16.834], [9.399, 3.977, 20.432], [7.662, 6.83, 22.441], [2.405, 3.975, 20.43], [1.02, 0.06, 16.218], [0.65, 4.022, 22.386], [4.154, 4.026, 22.387], [2.861, 9.972, 15.76], [7.016, 8.441, 13.995], [4.002, 1.42, 16.37], [5.668, 7.572, 12.435], [6.157, 1.76, 16.544], [5.304, 6.978, 18.738], [2.295, 3.269, 9.293], [8.243, 5.172, 13.663], [3.623, 2.199, 13.294], [10.102, 5.877, 12.67], [5.534, 3.489, 13.256], [4.107, 2.998, 14.861], [4.056, 5.067, 15.498], [2.292, 4.544, 16.753], [8.632, 1.283, 16.32]]}, "run_times": ["melt and quench of 2 cells with the learned potential PET-MAD, 64 runs (158 atoms): 1,985 to 5,179 s each on 4 vCPUs (AMD EPYC, Intel Xeon).", "r²SCAN relaxation, 127 runs (158 atoms): 90 to 595 s each on 16 vCPUs (AMD EPYC, Intel Xeon).", "HSE06 single point, 4 runs (158 atoms): 403 to 1,016 s each on 16 vCPUs (AMD EPYC, Intel Xeon)."]}